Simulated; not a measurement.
{"title": "On ZnF₂(110), HCl hands one Cl to one Zn atom, and leaves with one of the surface's halogen atoms", "sort": "barrier of a ligand exchange", "process": "A model of a step in thermal atomic layer etching. Materials and reagents are varied systematically, so this pair needn't be a known or workable etch.", "equation": "F* + HCl → Cl* + HF", "notation": "A star marks what is bound to the surface. Each gas is the one written molecule, though some would condense or form dimers, as those of Al and Ga do strongly.", "surface": "ZnF₂(110). The reacting atom is one of the top Zn atoms, chosen for its low coordination. It starts with 5 F as neighbours, of which no F is terminal. Only paths that hand the ligand to that atom were searched.", "series": [{"series": "On fluorides and fluorinated surfaces, HCl hands one Cl to a metal atom, and leaves with one of the surface's halogen atoms", "what_changes": "the surface", "here": "ZnF₂(110)"}, {"series": "On surfaces of ZnF₂, HCl hands one Cl to a metal atom, and leaves with one of the surface's halogen atoms", "what_changes": "the face or the site", "here": "ZnF₂(110)"}, {"series": "On the (110) face of a rutile difluoride, HCl hands one Cl to a metal atom, and leaves with one of the surface's halogen atoms", "what_changes": "the compound", "here": "ZnF₂"}, {"series": "On ZnF₂(110), a reagent hands one Cl to one Zn atom, and leaves with one of the surface's halogen atoms", "what_changes": "the reagent", "here": "HCl"}, {"series": "On ZnF₂(110), HL hands one L to one Zn atom, and leaves with one of the surface's halogen atoms", "what_changes": "the ligand L", "here": "Cl"}], "method": {"slab": "The slab was cut from the crystal, at r²SCAN+rVV10's lattice, as a stoichiometric and nonpolar one whose ending the learned potential PET-MAD chose. Both its sides were relaxed in r²SCAN+rVV10 before its lowest atoms were held. For this record DFT relaxed all but the 40 held atoms of the slab's 144 (Zn₄₈F₉₆), in a periodic cell of 13.24 by 14.13 Å at 62° (1.65 nm²) that is 22.5 Å high.", "dft": "Plane-wave PAW DFT, with a cutoff of 570 eV (around which the plane waves fade out), the Γ point alone, Gaussian smearing of 0.02 eV and a dipole correction. Each gas is one molecule in a box, at the same cutoff. Structures were converged on r²SCAN+rVV10's own forces, to 0.03 eV/Å unless a doubt says otherwise, by our optimiser, in which a learned potential only chooses the next point. Each energy is then a single point with a search for lower electronic states, magnetic ones included. The values in HSE06-D3(BJ), rev-vdW-DF2, RPBE and ωB97M-V are such single points on r²SCAN+rVV10's structures, and not those methods' own minima or saddles. RPBE has no dispersion term, so can put a state that dispersion binds, as it does a large adsorbed molecule, far too high.", "search": "Paths were searched with the potential PET-MAD (PET-MAD-S 1.6, learned from r²SCAN without spin), with D3(BJ) added. From 16 choices of reacting atoms it relaxed 160 poses with the bonds half made, tried to climb from 17 of them to saddles, and drove the bonds from 20 other starts, and found 15 paths, repeats included. The choices were of these sorts: H goes to a bridging F that isn't bonded to that Zn atom; H goes to a bridging F of the same Zn atom. One of the lowest paths was then tried in DFT. A lower path, or another reaction altogether, may exist. Any barrier between the gas and the path's start wasn't searched for in DFT. Where a path's products lie above its saddle, it was ranked mostly by their energy in the potential.", "zero_point_terms": "They are harmonic, from the vibrations of 11 atoms at and around the reacting bonds, with all the others held."}, "known_errors": ["This sort missed our check against the temperatures at which chlorosilanes begin to exchange Cl for F on fluoride powders, which tests only an order. Over 14 cases, the path's highest point over the free reagent in r²SCAN+rVV10 put 16 of 22 like pairs (73%) in the measured order, where the mark was 75% and chance gives 50%. No other reagent or sort of surface was tested. Si(CH₃)₄, which doesn't react, lay above SiCl₄ on 5 of the 5 fluorides that have both values, where the mark was 5 of 6. No single step's measured barrier was found.", "A search with twice the effort and another seed led DFT to a highest saddle or a product over 0.1 eV lower in 8 of 28 repeated cases (by up to 1.19 eV), and to another sort of outcome in 3. On bare oxides alone, it found a lower one in 4 of 7. A finer k-mesh changed 14 cases' energies by 0.003 eV on average (0.4% of their mean size), and by at most 0.01.", "Molecules and crystals passed our check of the changes between like cases, against measured or tabulated enthalpies, which include the vibrations that these energies lack. r²SCAN+rVV10's mean errors, with their shares of the enthalpies' mean size, were 0.17 eV (5%) for 19 sublimations of halides, 0.10 eV (9%) for 13 gaseous dimers and adducts, 0.31 eV (33%) for 9 gas reactions that each exchange two to four F for Cl (half of it from InF₃ alone) and 0.33 eV (35%) for 4 reactions that form gaseous acetylacetonates. In the first two groups its values mostly lie above the enthalpies. On r²SCAN+rVV10's structures the four shares were 4, 8, 50 and 52% in HSE06-D3(BJ); 11, 10, 39 and 46% in rev-vdW-DF2; 43, 42, 41 and 53% in RPBE; 4, 5, 35 and 24% in ωB97M-V.", "Energies are electronic ones, extrapolated to no smearing, with no zero-point, thermal or entropy terms and no spin–orbit coupling. They hold for this slab and coverage, and the slab's size wasn't varied for this case.", "No deeper bound state was searched for in this case."], "reacting_bonds": {"site_and_mechanism": "H goes to a bridging F that isn't bonded to that Zn atom", "bonds_to_form": ["Cl146–Zn43", "H145–F134"], "bonds_to_break": ["H145–Cl146"]}, "outcome": "No saddle was found, and the barrier is unknown. The path's start and end are nearly one structure, at -0.98 eV from the reactants apart, and the way there wasn't calculated.", "values": [{"quantity": "barrier", "definition": "No saddle was found, in r²SCAN+rVV10. The other methods didn't test that.", "eV": null}, {"quantity": "reaction energy", "definition": "The energy of the products apart less that of the reactants apart. It's negative where the step releases energy. The surface after was relaxed from this path's end, and may not be in its lowest form.", "eV": {"r²SCAN+rVV10": -0.11, "HSE06-D3(BJ)": -0.2, "rev-vdW-DF2": -0.1, "RPBE": 0.05, "ωB97M-V": -0.11}, "agreement": "The slab's 4 methods with dispersion agree on the sign, and span 0.10 eV, or 91% of r²SCAN+rVV10's value. RPBE, without dispersion, has the opposite sign to r²SCAN+rVV10.", "zero_point_term_to_add_eV": {"r²SCAN+rVV10": 0.04}}, {"quantity": "reaction energy before anything leaves", "definition": "The energy of the path's end less that of the reactants apart.", "eV": {"r²SCAN+rVV10": -0.98, "HSE06-D3(BJ)": -0.89, "rev-vdW-DF2": -0.78, "RPBE": -0.26, "ωB97M-V": -0.8}, "agreement": "The slab's 4 methods with dispersion agree on the sign, and span 0.20 eV, or 20% of r²SCAN+rVV10's value. RPBE, without dispersion, has the same sign as r²SCAN+rVV10.", "zero_point_term_to_add_eV": {"r²SCAN+rVV10": 0.06}}, {"quantity": "desorption energy of what leaves", "definition": "The energy of the products apart less that of the path's end. It includes the surface's relaxation afterwards, and no barrier to it was searched for.", "eV": {"r²SCAN+rVV10": 0.88, "HSE06-D3(BJ)": 0.69, "rev-vdW-DF2": 0.69, "RPBE": 0.31, "ωB97M-V": 0.68}, "agreement": "The slab's 4 methods with dispersion agree on the sign, and span 0.20 eV, or 23% of r²SCAN+rVV10's value. RPBE, without dispersion, has the same sign as r²SCAN+rVV10.", "zero_point_term_to_add_eV": {"r²SCAN+rVV10": -0.02}}, {"quantity": "reaction energy once the surface has settled", "definition": "The same equation's energy, with the surface after in the lowest form that a separate search found for the ligand on that atom. It was relaxed by DFT, at a cutoff of 570 eV throughout, and no path to it was calculated. This record's doubts don't cover that form.", "eV": {"r²SCAN+rVV10": -0.25, "rev-vdW-DF2": -0.29, "RPBE": -0.08, "HSE06-D3(BJ)": -0.3, "ωB97M-V": -0.29}, "agreement": "The slab's 4 methods with dispersion agree on the sign, and span 0.05 eV, or 20% of r²SCAN+rVV10's value. RPBE, without dispersion, has the same sign as r²SCAN+rVV10."}], "states": {"about": "All of these are r²SCAN+rVV10's, unless a key names another method. An atom's number is its place in the cell, and a bonded neighbour is any atom within about 1.3 times the sum of the covalent radii, which at a saddle can be a mere contact. Energies count from the surface before the step, with any arriving gas far away. Stiff vibrations are the harmonic ones above 1300 cm⁻¹, of the atoms around the reacting bonds alone. A slab's gap and edges are those of the whole thin slab at its k-points, surface states and underside included, so they aren't the material's own. Where a molecule has no bound empty level, its LUMO is a state of its box. The dipole is the whole cell's, and is positive where its positive end is on top.", "in_order": [{"state": "the surface before the step", "is": "a minimum", "bonded_neighbours_Å": {"Zn43": "F87 1.96, F100 2.00, F97 2.00, F120 2.00, F123 2.00", "F134": "Zn36 1.93, Zn38 1.93"}, "bader_charges_e": {"Zn43": 1.52, "F134": -0.75}, "gap_eV": {"r²SCAN+rVV10": 3.8, "HSE06-D3(BJ)": 5.56}, "band_edges_from_the_vacuum_eV": {"r²SCAN+rVV10": {"highest_filled": -8.33, "lowest_empty": -4.53}, "HSE06-D3(BJ)": {"highest_filled": -9.63, "lowest_empty": -4.06}}, "dipole_e_Å": -0.01}, {"state": "the arriving gas", "is": "a molecule of HCl", "lengths_Å": {"H145–Cl146": 1.28}, "stiff_vibrations_per_cm": [2969], "bonded_neighbours_Å": {"H145": "Cl146 1.28", "Cl146": "H145 1.28"}, "bader_charges_e": {"H145": 0.29, "Cl146": -0.29}, "homo_lumo_gap_eV": {"r²SCAN+rVV10": 7.77, "HSE06-D3(BJ)": 8.29}}, {"state": "the path's end", "is": "a minimum", "energy_eV": -0.98, "lengths_Å": {"Cl146–Zn43": 2.28, "H145–F134": 1.09, "H145–Cl146": 1.64}, "stiff_vibrations_per_cm": [1550], "bonded_neighbours_Å": {"Zn43": "F97 2.04, F100 2.04, F87 2.06, F123 2.12, F120 2.12, Cl146 2.28", "F134": "H145 1.09, Zn36 2.18, Zn38 2.18", "H145": "F134 1.09, Cl146 1.64", "Cl146": "H145 1.64, Zn43 2.28"}, "bader_charges_e": {"Zn43": 1.46, "F134": -0.74, "H145": 0.64, "Cl146": -0.58}, "gap_eV": {"r²SCAN+rVV10": 3.83, "HSE06-D3(BJ)": 5.01}, "dipole_e_Å": -0.08}, {"state": "the surface after the step", "is": "a minimum", "lengths_Å": {"Cl146–Zn43": 2.6}, "bonded_neighbours_Å": {"Zn43": "F87 2.02, F120 2.05, F123 2.05, F100 2.07, F97 2.07, Cl146 2.60", "Cl146": "Zn36 2.42, Zn38 2.42, Zn43 2.60"}, "bader_charges_e": {"Zn43": 1.49, "Cl146": -0.61}, "gap_eV": {"r²SCAN+rVV10": 3.81, "HSE06-D3(BJ)": 5.38}, "band_edges_from_the_vacuum_eV": {"r²SCAN+rVV10": {"highest_filled": -8.29, "lowest_empty": -4.48}, "HSE06-D3(BJ)": {"highest_filled": -9.39, "lowest_empty": -4.01}}, "dipole_e_Å": 0.03, "other_bonds_since_the_reactants": "Zn36–Cl146 and Zn38–Cl146 formed"}, {"state": "the leaving gas", "is": "a molecule of HF", "lengths_Å": {"H145–F134": 0.92}, "stiff_vibrations_per_cm": [4093], "bonded_neighbours_Å": {"F134": "H145 0.92", "H145": "F134 0.92"}, "bader_charges_e": {"F134": -0.72, "H145": 0.72}, "homo_lumo_gap_eV": {"r²SCAN+rVV10": 9.74, "HSE06-D3(BJ)": 10.74}}]}, "structures": {"about": "Positions in Å of the reacting groups and the atoms that hold them, with the vacuum along +z. The minima and saddles are r²SCAN+rVV10's. The slab is periodic in its plane, so two bonded atoms may be printed a cell apart.", "the path's end": "Zn36 6.64 4.60 13.85; Zn38 6.64 7.88 13.85; Zn43 9.95 6.24 14.01; F87 9.90 6.24 11.95; F97 11.18 4.62 13.87; F100 11.18 7.86 13.88; F120 8.64 4.59 13.76; F123 8.64 7.89 13.78; F134 6.85 6.24 15.26; H145 7.84 6.23 15.73; Cl146 9.40 6.22 16.23"}, "run_times": ["search for a molecule's low forms with the learned potential OrbMol-v2, 2 runs (2 atoms): 9 to 16 s each on 8 vCPUs (AMD EPYC).", "search for the step's paths with the learned potential PET-MAD and D3(BJ) (146 atoms): 1,795 s on 16 vCPUs (AMD EPYC).", "r²SCAN+rVV10 relaxation, with the learned potential PET-MAD choosing the steps, 7 runs (144 atoms): 40 to 92 s each on 16 vCPUs (AMD EPYC, Intel Xeon).", "r²SCAN+rVV10 single point, with a search for lower electronic states, 8 runs (144 to 146 atoms): 55 to 86 s each on 16 vCPUs (AMD EPYC).", "r²SCAN+rVV10 relaxation of a molecule in the DFT code, with the learned potential PET-MAD choosing the steps, 3 runs (2 atoms): 9 to 15 s each on 8 vCPUs (AMD EPYC).", "r²SCAN+rVV10 single point of a molecule in the DFT code, with a search for lower electronic states, 5 runs (2 atoms): 13 to 37 s each on 8 vCPUs (AMD EPYC).", "r²SCAN+rVV10 search for saddles and their ends in the DFT code, with the learned potential PET-MAD choosing the steps (146 atoms): 806 s on 16 vCPUs (AMD EPYC).", "rev-vdW-DF2 single point of a molecule in the DFT code, with a search for lower electronic states, 4 runs (2 atoms): 14 to 21 s each on 8 vCPUs (AMD EPYC).", "RPBE single point of a molecule in the DFT code, with a search for lower electronic states, 4 runs (2 atoms): 8 to 9 s each on 8 vCPUs (AMD EPYC).", "HSE06-D3(BJ) single point of a molecule in the DFT code, with a search for lower electronic states, 4 runs (2 atoms): 13 to 19 s each on 8 vCPUs (AMD EPYC).", "ωB97M-V single point of a molecule in the DFT code, with a search for lower electronic states, 4 runs (2 atoms): 36 to 66 s each on 8 vCPUs (AMD EPYC).", "rev-vdW-DF2 single point, with a search for lower electronic states, 3 runs (144 atoms): 45 to 116 s each on 16 vCPUs (AMD EPYC, Intel Xeon).", "RPBE single point, with a search for lower electronic states, 3 runs (144 atoms): 37 to 45 s each on 16 vCPUs (AMD EPYC, Intel Xeon).", "HSE06-D3(BJ) single point, with a search for lower electronic states, 3 runs (144 atoms): 13 to 18 s each on one H200.", "ωB97M-V single point, with a search for lower electronic states, 2 runs (144 atoms): 33 to 44 s each on one H200.", "rev-vdW-DF2 single points on 2 structures in the DFT code, with a search for lower electronic states (146 atoms): 96 s on 16 vCPUs (AMD EPYC).", "RPBE single points on 2 structures in the DFT code, with a search for lower electronic states (146 atoms): 64 s on 16 vCPUs (AMD EPYC).", "HSE06-D3(BJ) single points on 2 structures in the DFT code, with a search for lower electronic states (146 atoms): 28 s on one H200.", "ωB97M-V single points on 2 structures in the DFT code, with a search for lower electronic states (146 atoms): 62 s on one H200.", "r²SCAN+rVV10 force constants by finite differences in the DFT code, 3 runs (144 to 146 atoms): 531 to 801 s each on 16 vCPUs (AMD EPYC, Intel Xeon).", "r²SCAN+rVV10 force constants by finite differences in the DFT code, 2 runs (2 atoms): 25 to 41 s each on 8 vCPUs (AMD EPYC).", "search for low forms with the learned potential PET-MAD and D3(BJ) (144 atoms): 1,253 s on 16 vCPUs (Intel Xeon).", "ωB97M-V single point, with a search for lower electronic states (144 atoms): 46 s on one H100.", "r²SCAN+rVV10 relaxation of a molecule in the DFT code, with the learned potential OrbMol-v2 choosing the steps, 2 runs (2 atoms): 12 to 13 s each on 16 vCPUs (AMD EPYC)."]}